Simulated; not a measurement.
{"material": "amorphous Sn₅₃Zn₄₇ oxide", "family": "amorphous oxide semiconductors", "design": {"base": "Zn", "second": "Sn", "second_percent": 53, "third": null, "third_percent": 0, "fourth": null, "fourth_percent": 0}, "nominal_atomic_percent": {"O": 60.47, "Sn": 20.95, "Zn": 18.58}, "method": "One cell of this glass, which learned potentials quenched from the melt and DFT then relaxed. One cell's values scatter about the glass's. Springs kept the hot anions from pairing. So fast a quench leaves more disorder than a real glass has, and the composition may really crystallise or unmix. VASP then calculated the cells in r²SCAN+rVV10 at one k-point, without spin. A cell counts as relaxed if no force is over 0.15 eV/Å. A learned potential proposes how the ions follow a strain or a field, and directions in which it slides are pinned. That can leave one cell's modulus a fifth too high. The moduli are Voigt's averages, an upper bound. Neighbours are counted within 1.32 times the cation's usual distance to its three nearest anions, and their means are over the cations. The mean bond length averages each kind of bond's median. The formation energy is from the elements' crystals and molecules, whose runs had their own cutoff and k-meshes, with no correction. The electrons' responses are plain r²SCAN's. ε∞ is from our DFT code, by perturbation theory on a 3×3×3 mesh, with the cells as VASP had relaxed them. The ions' part of κ is VASP's, with Born charges from a finite field at one k-point. The spectrum is VASP's, of independent electrons on a 3×3×3 mesh, with the empty bands raised by HSE06's shift. Tauc's line is fitted where α is 30,000 to 200,000 per cm, and no gap is given where it ends well below the cells' lowest transitions. The index is at 633 nm, from our DFT code's ε∞, with that spectrum's dispersion.", "check_against_measurements": {"summary": "Against measurements on dense films and bulk glasses of oxides and oxynitrides, this method's mean error, and its root-mean-square error in a change, were: density 1% low and 5% (45 cases); Young's modulus 18% low and 21% (29 cases); index 1% high and 3% (34 cases); dielectric constant κ 3% low and 37% (76 cases); Tauc gap 13% low and 23% (31 cases, and 1 with no value). Over amorphous materials of all sorts, they were 1% high and 2% for 50 bond lengths, and 1% high and 13% for 53 coordination numbers. No formation energy or thermal conductivity was compared. Those cases had ε∞ from VASP's finite field at one k-point, so the index and κ with our DFT code's ε∞ haven't been compared with measurements.", "properties": {"density": {"bar": "met", "least_change_taken_as_resolved": "12%"}, "Young's modulus": {"bar": "missed, with an error in a change of 21% (23% among films), against a bar of 11% and 64% for predicting no change", "least_change_taken_as_resolved": "26%"}, "refractive index": {"bar": "missed, with an error in a change of 4.1% among films, against a bar of 3.5% and 19% for predicting no change", "least_change_taken_as_resolved": "7%"}, "dielectric constant κ": {"bar": "missed, with an error in a change of 37% (45% among films), against a bar of 15% and 90% for predicting no change", "least_change_taken_as_resolved": "57%"}, "mean bond length": {"bar": "missed, with an error in a change of 2.7% among films, against a bar of 2% and 22% for predicting no change", "least_change_taken_as_resolved": "4%"}, "mean coordination number": {"bar": "missed, with an error in a change of 13% (15% among films), against a bar of 10% and 69% for predicting no change", "least_change_taken_as_resolved": "17%"}}}, "atoms_in_the_cell": {"O": 61, "Sn": 21, "Zn": 19}, "density_g_per_cm3": 6.211, "youngs_modulus_gpa": 108.757, "mean_coordination": 5.175, "mean_bond_length_angstrom": 2.035, "formation_energy_ev_per_atom": -1.698, "static_dielectric_constant": 14.706, "refractive_index": 2.117, "bulk_modulus_gpa": 108.691, "shear_modulus_gpa": 40.787, "electronic_dielectric_constant": 4.238, "hse06_gap_between_levels_at_gamma_ev": 2.17, "failures": [], "structure_from_the_learned_potential": {"cubic_cell_side_angstrom": 10.813, "positions_angstrom": {"O": [[5.463, 8.535, 4.617], [7.359, 0.049, 8.168], [8.875, 7.725, 3.733], [0.896, 7.988, 4.465], [0.083, 3.559, 6.088], [3.195, 8.56, 2.498], [4.115, 4.216, 7.552], [5.417, 1.441, 5.969], [1.411, 0.95, 9.929], [10.7, 6.902, 1.712], [1.551, 4.071, 3.181], [2.614, 2.133, 6.645], [3.854, 10.382, 0.807], [4.365, 0.65, 8.917], [1.082, 1.649, 4.452], [7.84, 7.126, 0.49], [2.748, 1.678, 1.94], [6.597, 6.297, 3.336], [1.541, 9.656, 7.364], [3.105, 10.448, 4.777], [8.909, 2.263, 4.128], [7.558, 3.959, 0.56], [9.798, 9.085, 7.839], [4.897, 0.55, 3.149], [9.674, 10.289, 10.264], [1.961, 5.287, 5.779], [5.901, 6.182, 6.178], [3.981, 3.425, 4.376], [2.292, 5.721, 0.146], [0.922, 10.263, 2.307], [7.101, 8.125, 9.042], [9.935, 10.346, 5.321], [8.442, 1.601, 6.58], [4.729, 7.127, 0.942], [6.319, 2.978, 8.789], [1.249, 4.024, 8.663], [7.788, 0.953, 1.773], [5.072, 9.598, 6.983], [10.173, 2.249, 1.511], [6.652, 3.923, 5.824], [10.153, 6.684, 6.674], [3.145, 7.746, 6.326], [4.749, 4.246, 1.552], [6.604, 10.08, 10.59], [6.439, 9.117, 2.295], [7.203, 10.694, 4.866], [0.077, 0.96, 7.524], [5.204, 5.372, 9.607], [9.236, 9.514, 1.932], [1.545, 8.659, 9.905], [3.643, 3.128, 10.107], [6.506, 2.894, 3.263], [3.885, 6.166, 3.583], [5.237, 1.81, 0.769], [4.297, 8.439, 9.332], [9.373, 2.838, 9.359], [7.805, 5.436, 8.292], [9.991, 6.244, 9.429], [1.953, 6.394, 8.404], [7.843, 8.249, 6.448], [9.175, 4.746, 2.658]], "Sn": [[0.559, 5.24, 7.226], [10.241, 1.678, 5.631], [5.686, 3.628, 10.644], [2.693, 8.227, 8.159], [5.734, 9.888, 8.829], [7.107, 2.155, 5.106], [2.076, 3.398, 5.145], [8.715, 7.247, 8.083], [5.105, 10.462, 5.148], [8.357, 2.878, 2.184], [3.299, 1.201, 10.544], [0.339, 10.236, 8.976], [8.371, 10.194, 6.605], [2.835, 10.508, 2.764], [4.54, 2.61, 2.669], [6.021, 0.055, 1.442], [10.738, 8.592, 2.869], [3.039, 4.84, 9.224], [8.318, 6.474, 2.237], [6.084, 4.711, 7.6], [5.06, 7.699, 2.837]], "Zn": [[4.348, 2.158, 7.516], [9.804, 0.42, 1.115], [0.338, 2.377, 8.879], [0.926, 2.309, 2.537], [3.398, 5.606, 1.698], [0.705, 6.804, 10.478], [0.081, 8.603, 6.102], [6.064, 7.02, 10.333], [5.017, 7.768, 6.407], [5.297, 4.968, 4.61], [0.266, 5.245, 2.642], [8.28, 9.002, 10.784], [2.477, 6.877, 4.746], [7.32, 7.163, 5.003], [8.001, 9.683, 3.402], [2.052, 0.385, 6.253], [8.858, 4.599, 9.805], [7.978, 1.869, 8.58], [3.345, 8.48, 0.37]]}}, "structure_relaxed_by_dft": {"cubic_cell_side_angstrom": 10.8, "positions_angstrom": {"O": [[5.444, 8.532, 4.603], [7.349, 0.05, 8.156], [8.869, 7.692, 3.72], [0.893, 7.979, 4.46], [0.07, 3.557, 6.066], [3.173, 8.552, 2.519], [4.097, 4.22, 7.531], [5.412, 1.446, 5.973], [1.411, 0.937, 9.918], [10.729, 6.906, 1.693], [1.592, 4.088, 3.153], [2.61, 2.136, 6.636], [3.844, 10.362, 0.809], [4.356, 0.644, 8.914], [1.089, 1.663, 4.424], [7.822, 7.11, 0.485], [2.749, 1.684, 1.931], [6.579, 6.273, 3.332], [1.544, 9.629, 7.365], [3.089, 10.465, 4.777], [8.905, 2.264, 4.119], [7.548, 3.968, 0.572], [9.783, 9.074, 7.835], [4.896, 0.55, 3.151], [9.668, 10.266, 10.254], [1.956, 5.282, 5.765], [5.91, 6.176, 6.165], [3.988, 3.414, 4.374], [2.273, 5.7, 0.144], [0.91, 10.257, 2.289], [7.084, 8.117, 9.026], [9.925, 10.332, 5.297], [8.443, 1.603, 6.577], [4.703, 7.114, 0.941], [6.306, 2.973, 8.779], [1.237, 4.012, 8.65], [7.782, 0.948, 1.779], [5.061, 9.596, 6.972], [10.164, 2.251, 1.495], [6.667, 3.917, 5.824], [10.139, 6.674, 6.674], [3.154, 7.737, 6.318], [4.744, 4.246, 1.551], [6.606, 10.084, 10.574], [6.426, 9.097, 2.286], [7.19, 10.689, 4.864], [0.092, 0.952, 7.504], [5.186, 5.368, 9.59], [9.218, 9.495, 1.93], [1.557, 8.643, 9.908], [3.632, 3.126, 10.096], [6.503, 2.898, 3.265], [3.876, 6.152, 3.578], [5.24, 1.81, 0.763], [4.299, 8.422, 9.319], [9.357, 2.833, 9.363], [7.79, 5.428, 8.283], [9.959, 6.253, 9.436], [1.939, 6.382, 8.38], [7.83, 8.242, 6.438], [9.187, 4.737, 2.642]], "Sn": [[0.553, 5.22, 7.203], [10.233, 1.677, 5.611], [5.681, 3.631, 10.631], [2.698, 8.202, 8.152], [5.73, 9.871, 8.819], [7.104, 2.149, 5.106], [2.088, 3.396, 5.132], [8.697, 7.239, 8.079], [5.09, 10.458, 5.142], [8.354, 2.871, 2.183], [3.295, 1.201, 10.539], [0.343, 10.215, 8.967], [8.366, 10.181, 6.597], [2.821, 10.503, 2.764], [4.543, 2.607, 2.664], [6.015, 0.054, 1.442], [10.725, 8.581, 2.865], [3.024, 4.833, 9.211], [8.288, 6.446, 2.228], [6.068, 4.708, 7.588], [5.039, 7.684, 2.83]], "Zn": [[4.346, 2.157, 7.517], [9.806, 0.414, 1.117], [0.335, 2.361, 8.887], [0.933, 2.33, 2.507], [3.347, 5.567, 1.719], [0.689, 6.801, 10.487], [0.087, 8.588, 6.103], [6.04, 7.016, 10.318], [5.033, 7.765, 6.394], [5.308, 4.959, 4.588], [0.286, 5.253, 2.624], [8.268, 8.992, 10.787], [2.478, 6.876, 4.736], [7.331, 7.136, 4.995], [7.979, 9.682, 3.398], [2.034, 0.383, 6.27], [8.851, 4.604, 9.801], [7.967, 1.869, 8.571], [3.315, 8.457, 0.374]]}}, "run_times": ["melt and quench on the learned potential PET-MAD-S 1.6, 6 runs (99 to 101 atoms): 5,002 to 11,891 s each on 4 vCPUs (AMD EPYC, Intel Xeon).", "r²SCAN response to a field in our DFT code, 4 runs (99 to 101 atoms): 26 to 30 s each on one H100."]}